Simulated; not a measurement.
{"formula": "KNaMg2Si4O10F2", "space_group": "C2/m", "property": "Seebeck coefficient against doping and temperature", "of": {"carriers": "electrons"}, "method": {"name": "Boltzmann equation at a constant relaxation time, on r²SCAN's bands with spin–orbit coupling", "program": "The DFT code and BoltzTraP2 26.3.1", "known_error": "In our only tests with gaps over 1 eV in r²SCAN, on three oxides and TiCoSb, whose gaps reach 2.2 eV, it fell short of all 14 measured coefficients, typically by a third. Our checks add no k-points between the lines that a note describes, so a value can occasionally be off by several times what they show, above all where many bands cross near an edge, as in a supercell."}, "notes": ["Each mass is that of one parabolic band with as many electrons and the same conductivity or Seebeck coefficient.", "The values without an axis are for grains of all orientations side by side. In so low a symmetry the axes are the conductivity's principal ones, which are found anew at each doping and temperature.", "While one sign of carrier conducts, the coefficient depends on how the relaxation time changes with energy, and not on its length. The second set of values has scattering in proportion to the density of states, which in doped crystals missed measurements by more, nearly always falling short, and sometimes had the wrong sign.", "The highest power factor is sought among the dopings of 10¹⁷ to 10²¹ per cm³ that give the coefficient the carriers' own sign, and leave the Fermi level within 0.5 eV of the gap.", "Doping only moves the Fermi level in the static crystal's bands, which is crude at 10²¹ per cm³. Phonon drag and polarons are left out, and whether the crystal can be so doped or so heated isn't calculated.", "The remaining notes are on the crystal's structure and ground state.", "The gap in r²SCAN is typically 20 to 30% too narrow, by our tests."], "caution": "Some of these results are doubtful; see the notes after them.", "structure": {"cell": {"a": 5.291, "b": 9.079, "c": 10.238, "beta": 101.25}, "sites": [["K", "2a", 0, 0, 0], ["Na", "2d", 0, 0.5, 0.5], ["Mg", "4h", 0, 0.1659, 0.5], ["Si", "8j", 0.0816, 0.33, 0.2259], ["O", "4i", 0.447, 0, 0.8307], ["O", "8j", 0.1407, 0.3187, 0.3833], ["O", "8j", 0.1909, 0.2473, 0.8403], ["F", "4i", 0.0945, 0, 0.3913]], "relaxed_in": "r²SCAN", "starting_structure": "a calculated one from the Materials Project"}, "values": {"net_doping_per_cm3": [1e+18, 1e+19, 1e+20, 1e+21], "seebeck_coefficient_microvolt_per_K": {"300 K": [-405, -214, -69, null], "600 K": [-495, -299, -124, null], "900 K": [-547, -350, -165, null]}, "seebeck_coefficient_with_scattering_by_density_of_states_microvolt_per_K": {"300 K": [-360, -173, -45, null], "600 K": [-448, -253, -87, null], "900 K": [-498, -302, -122, null]}, "seebeck_coefficient_by_axis_microvolt_per_K": {"best conducting": {"300 K": [-405, -214, -70, null], "600 K": [-496, -301, -127, null], "900 K": [-551, -354, -170, null]}, "second": {"300 K": [-405, -214, -70, null], "600 K": [-496, -300, -126, null], "900 K": [-551, -354, -170, null]}, "third": {"300 K": [-404, -213, -67, null], "600 K": [-492, -296, -119, null], "900 K": [-539, -341, -153, null]}}, "conductivity_over_relaxation_time_1e18_per_ohm_m_s": {"300 K": [0.055, 0.55, 5.3, null], "600 K": [0.054, 0.54, 5.2, null], "900 K": [0.052, 0.52, 5.0, null]}, "conductivity_over_relaxation_time_by_axis_1e18_per_ohm_m_s": {"best conducting": {"300 K": [0.058, 0.58, 5.6, null], "600 K": [0.057, 0.57, 5.5, null], "900 K": [0.056, 0.55, 5.4, null]}, "second": {"300 K": [0.058, 0.58, 5.6, null], "600 K": [0.057, 0.56, 5.5, null], "900 K": [0.055, 0.55, 5.4, null]}, "third": {"300 K": [0.05, 0.5, 4.7, null], "600 K": [0.048, 0.48, 4.5, null], "900 K": [0.045, 0.45, 4.3, null]}}, "fermi_level_above_the_conduction_band_bottom_eV": {"300 K": [-0.05, 0.01, 0.15, null], "600 K": [-0.17, -0.04, 0.13, null], "900 K": [-0.3, -0.12, 0.11, null]}, "conductivity_mass_in_electron_masses": {"300 K": [0.51, 0.51, 0.53, null], "600 K": [0.52, 0.53, 0.54, null], "900 K": [0.54, 0.54, 0.56, null]}, "seebeck_mass_in_electron_masses": {"300 K": [0.5, 0.5, 0.51, null], "600 K": [0.51, 0.51, 0.51, null], "900 K": [0.51, 0.51, 0.51, null]}, "highest_power_factor_over_relaxation_time_1e10_W_per_m_K2_s": {"300 K": 3.0, "600 K": 8.1, "900 K": 14}, "doping_at_that_power_factor_per_cm3": {"300 K": 3e+19, "600 K": 8e+19, "900 K": 1e+20}, "seebeck_coefficient_at_that_power_factor_microvolt_per_K": {"300 K": -131, "600 K": -137, "900 K": -144}, "gap_of_these_bands_eV": 6.14}, "ground_state": {"method": "r²SCAN", "program": "dft", "energy_above_hull_meV_per_atom": 0, "magnetic_order": "none"}, "notes_on_the_results": {"notes": ["The bands have a gap of 6.14 eV, against a gap of 6.14 eV without spin–orbit coupling.", "Within 0.3 eV of their bottom, the conduction bands have minima at Γ (one valley).", "The sums count the calculated bands' states within 1.2 eV of the band edges, with BoltzTraP2's limit on the Fermi function's argument (fd._FD_XMAX) set to 60. For the second set, our script finds the mean squared velocity at each energy in bins of 0.005 meV, on up to eight randomly shifted k-meshes.", "BoltzTraP2 interpolated the bands from 390 k-points that symmetry leaves distinct, and misses further points near the edges by about 1 meV. The crystal's lattice planes lie up to 10.0 Å apart, so each k-point near a band edge was put on a line of 12 across the zone, at right angles to those planes. As a check, the sums were repeated with lines of half as many, and with a Fourier series that is smoother from one line to the next, each time with other random shifts. That changes the given tables of Seebeck coefficients and conductivities by 1% or less, with a coefficient's size taken as at least 86 μV/K and at most 500.", "A null Seebeck coefficient at one doping is where the Fermi level would lie over 0.5 eV beyond the gap, which wasn't calculated."]}, "run_times": {"this_property": ["r²SCAN+SOC single point with band energies, 3 runs (20 atoms, 45 k-points): from 26 s (bands at 76 k-points) to 28 s (bands at 48 k-points) on 16 vCPUs (AMD EPYC), summing to 82 s.", "r²SCAN+SOC single point with band energies, 2 runs (20 atoms, 45 k-points): 88 s (bands at 126 k-points) and 91 s (bands at 127 k-points) on 16 vCPUs (Intel Xeon).", "BoltzTraP2, band interpolation and Boltzmann transport, 3 runs (20 atoms, 13 bands): from 31 s (390 irreducible k-points) to 33 s (264 irreducible k-points) on 4 vCPUs (AMD EPYC), summing to 96 s.", "BoltzTraP2, band interpolation and search for valleys (20 atoms, 13 bands, 143 irreducible k-points): 4 s on 4 vCPUs (AMD EPYC).", "Together these used 76 vCPU-minutes."]}}